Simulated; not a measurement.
{"formula": "Zn4TeSe3", "space_group": "P-43m", "property": "point defect", "of": {"defect": "Tb on Zn's site"}, "method": {"name": "HSE06 supercell at one k-point, with the atoms relaxed from where r²SCAN+rVV10 left them after a search in PBEsol, and corrected for its size, with r²SCAN+rVV10's changes of energy in a larger supercell of 96 atoms, with the 4f electrons of Tb held in the core, as many as Tb³⁺ has", "program": "VASP 6.6.1, with our DFT code for the band gap and the permittivities, and pydefect 0.10.1 for the correction", "known_error": "This sort of defect wasn't checked systematically, but donors' levels deeper than 0.1 eV were 0.3 eV from measured ones on average, and anion vacancies' 0.5 eV; any level at which the 4f shell of Tb gains or loses an electron is missing, and so is any charge that needs one; those tests had no larger supercell and no relaxation in the hybrid."}, "notes": ["Charges from +1 to −3 were calculated, in a supercell of 48 atoms whose images lie 10.0 Å apart. There, at one mean-value k-point, away from Γ, VASP relaxed 18 defect structures with PBEsol, and then, with r²SCAN+rVV10, the best at each charge that the defect held. A relaxation stops, often at its first step in the second functional, once it is predicted to gain under 4 meV more in the first or 8 meV in the second, and that gain is counted. One that runs out of steps may have up to 50 meV left. The size correction (after Kumagai and Oba) uses a static permittivity of 9.7.", "The 4f electrons of Tb are held in the core, so any band edge, level or trapping that they would bring is left out.", "Only the nearest neighbours are listed, so longer bonds may be left out.", "A shallow level's depth isn't the hybrid's own, since the model takes its mass and permittivity from the study in r²SCAN.", "The remaining notes are on the crystal's structure and ground state.", "The gap in r²SCAN+rVV10 is typically 20 to 30% too narrow, by our tests.", "With spin–orbit coupling a gap in r²SCAN+rVV10 is usually too narrow, so it needn't be nearer the real one than the gap without."], "structure": {"cell": {"a": 5.754}, "sites": [["Zn", "4e", 0.2591, 0.2591, 0.2591], ["Te", "1a", 0, 0, 0], ["Se", "3c", 0, 0.5, 0.5]], "relaxed_in": "r²SCAN+rVV10", "starting_structure": "an ordered model of a disordered alloy, made by putting other elements into a structure from the Materials Project or the Crystallography Open Database and relaxing it with the learned potential PET-OMat"}, "values": {"host_band_gap_eV": 2.13, "stable_charges": [1, 0], "transition_levels": [{"charges": "+1/0", "above_valence_band_eV": 2.11, "below_conduction_band_eV": 0.02, "kind": "shallow donor"}]}, "ground_state": {"method": "r²SCAN+rVV10", "program": "our DFT code", "energy_above_hull_meV_per_atom": 20, "magnetic_order": "none"}, "notes_on_the_results": {"notes": ["VASP then relaxed the perfect cell and five of the defect's structures in HSE06, on the same lattice but without dispersion forces. The perfect cell's atoms hardly moved. The valence-band top is the perfect cell's highest level, moved by r²SCAN's step from its k-point to the true top, and the gap of 2.1 eV is HSE06's by our DFT code. These values leave out spin–orbit coupling, which narrows the ground state's gap by 0.17 eV.", "With r²SCAN+rVV10, VASP also relaxed the states that are stable or nearly so in a larger supercell, of 96 atoms whose images lie 14.1 Å apart, and corrected them likewise. That changed their energies by −0.03 eV at +1, −0.08 eV at 0 and +0.03 eV at −1. HSE06 wasn't run in that cell, and its energies at those charges are given the same changes.", "As the Fermi level rises through the gap, the defect's charge goes from +1 to 0. (+1/0) is shallow: no deeper state of its electron was found, and a hydrogen-like model with a calculated band mass of 0.14 free-electron masses binds it by roughly 0.021 eV. No negative state was found to be stable in the gap (though the crossing (+1/−1) lies only 0.20 eV inside the conduction band).", "Counting from the valence-band top, the study from r²SCAN+rVV10's energies, in the same gap, has (+1/0) shallow, about 0.021 eV from the conduction-band bottom by a hydrogen-like model.", "At a charge of +1, it has 3 Se at 2.69 Å and 1 Te at 2.91 Å, where Zn had 3 Se at 2.46 Å and 1 Te at 2.58 Å, and lies 0.3 Å off the site.", "At a charge of −1 it can rearrange, but the best such structure that was found misses being stable by 0.42 eV where it comes nearest: it has 3 Se at 2.71 Å, 2 Zn at 3.01 Å and 1 Te at 3.02 Å, where Zn had 3 Se at 2.46 Å and 1 Te at 2.58 Å, and lies 0.4 Å off the site, and 2 Zn atoms have moved 0.7 to 0.8 Å towards the defect's site.", "The defect's own relaxation in HSE06 gained 0.01 eV at +1, 0.02 eV at 0, 0.02 eV at −1, 0.03 eV at −2 and 0.03 eV at −3."]}, "run_times": {"this_property": ["Our DFT code, r²SCAN single point, 2 runs (8 atoms): 8 s (54 k-points) and 8 s (256 k-points) on 4 vCPUs (AMD EPYC).", "Our DFT code, r²SCAN single point with band energies, 3 runs (8 atoms): from 7 s (54 k-points, bands at 3 k-points) to 10 s (54 k-points, bands at 36 k-points) on 4 vCPUs (AMD EPYC), summing to 25 s.", "Our DFT code, HSE06 single point (8 atoms, 54 k-points): 17 s on 16 vCPUs (AMD EPYC).", "Our DFT code, r²SCAN DFPT Γ-point phonons, permittivity and Born charges with their ground state (8 atoms, 5×5×5 k-mesh, 7×7×7 k-mesh for the density and further k-points of its own for the field's response): 40 s on 16 vCPUs (AMD EPYC).", "pydefect, finite-size charge corrections, 31 runs: 2 to 4 s each on 4 vCPUs, summing to 81 s.", "Its runs, timed or not, include those on the perfect crystal, and the semilocal search for the defect's structures."]}}